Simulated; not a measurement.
{"formula": "Ba2MnHfO6", "space_group": "Fm-3m", "property": "altermagnetism and spin splitting", "method": {"name": "r²SCAN+U (U = 1.7 eV on Mn)", "program": "dft", "known_error": "Its classing of a given order agreed with a second analysis for all 137 antiferromagnets in our tests, so it is as sure as the calculated order and structure."}, "notes": ["In the calculated order, spins are opposed in half of the Mn–Mn pairs at 5.70 Å and in all at 8.06 Å. The real crystal's pattern can be another.", "The values leave out spin–orbit coupling.", "The remaining notes are on the crystal's structure and ground state.", "In our tests on oxides, the gap in r²SCAN with a U missed measured ones by 0.5 eV on average, and was about as often too wide as too narrow.", "r²SCAN+U can choose the wrong magnetic order, or give one to a crystal that really has none."], "caution": "The crystal's structure or ground state is in some doubt; see the notes after the results.", "values": {"is_altermagnet": false, "largest_spin_moment_within_a_sphere_μB": 2.64}, "structure": {"cell": {"a": 8.058}, "sites": [["Ba", "8c", 0.25, 0.25, 0.25], ["Mn", "4a", 0, 0, 0], ["Hf", "4b", 0.5, 0.5, 0.5], ["O", "24e", 0.2409, 0, 0]], "relaxed_in": "r²SCAN+U (U = 1.7 eV on Mn)", "starting_structure": "a calculated one from the Alexandria database"}, "ground_state": {"method": "r²SCAN+U", "program": "dft", "energy_above_hull_meV_per_atom": 47, "magnetic_order": "antiferromagnetic"}, "notes_on_the_results": {"notes": ["It isn't an altermagnet, since a translation takes one spin's atoms to the other's, which makes the two spins' bands the same at every k-point. None of the orders that were searched is one.", "The remaining notes are on the crystal's structure and ground state.", "In rougher runs, whose k-points may differ, another magnetic order lies only 1.9 meV per Mn above the one that is given, and has a gap in r²SCAN+U that is about 0.4 eV narrower."]}}